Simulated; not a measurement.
{"material": "amorphous SiO₂/largely crystalline HfO₂ with an oxide layer of 75% Ge and 25% Be", "family": "dipole layers between amorphous silica and largely crystalline hafnia", "design": {"dopant": "Ge", "codopant": "Be", "share": 25}, "added_cations_1e14_per_cm2": {"Be": 1.81, "Ge": 5.44}, "method": "Learned potentials made this structure. NEP89 quenched the two films, and PET-MAD relaxed them, and then, with every mass set to 25 u, melted the middle of the stack at 5000 K, held it at 3200 K for 4.5 ps, cooled it to 1400 K in 9 ps and then to 100 K, and relaxed it. r²SCAN at 500 eV (PAW, Γ point, dipole correction) then relaxed it for up to 12 steps, towards 0.12 eV/Å. Atoms tagged 0 stayed where the potentials put them, and those tagged 2 moved as one body. The undoped stacks' and crystalline oxides' values were calculated beforehand in the DFT code, with the same PAW files. A threshold shift is the vacuum step of a blank, which is the same stack with a layer of HfO₂, less this stack's.", "check_against_measurements": "This method missed its check: for six elements, differences between mean shifts were 0.32 V off, where 0.25 was allowed and predicting no change gives 0.44. That supports a large change's direction, and not its size. The other quantities are unchecked. No measured shift was compared for Be. No measured shift was compared for Ge.", "limits": "There is no silicon channel, gate metal or fixed charge, and the layer was put at the interface by hand. The potentials have no explicit long-range electrostatics. PET-MAD's energies favour large dipoles more than r²SCAN's do, so it probably exaggerates differences between layers. The slab's free faces can set its gap. The melt's height is fixed by an assumed volume for each oxide, which the added thickness mostly repeats.", "note": "This is one small glass. Its step scatters from glass to glass by 0.6 to 1.2 V, depending on the layer, so only the mean of many is a prediction. A state's shares are as the DFT code divides it among the atoms, and another division would give other shares.", "zero_of_the_shifts": "The blank only adds HfO₂ to HfO₂, which should shift nothing, yet its vacuum step lies 0.26 ± 0.05 V from that of the stack with no layer, for an unknown cause. So the zero of these shifts is unsure by about that much, and those from the blank were mostly more negative than the measured ones. This layer's mean shift is negative from the blank and positive from the stack with no layer, so the calculation doesn't show which way it moves a threshold.", "threshold_shift_of_all_cells_V": {"mean": -0.013, "standard_error": 0.083, "cells": 125, "mean_from_the_stack_with_no_layer": 0.26}, "r2SCAN": {"vacuum_step_hafnia_less_silica_eV": -1.534, "slab_gap_eV": 3.721, "highest_filled_state_shares": {"Si": 0.0, "O": 0.95, "Hf": 0.04, "Be": 0.01, "Ge": 0.0}, "lowest_empty_state_shares": {"Si": 0.03, "O": 0.56, "Hf": 0.15, "Be": 0.02, "Ge": 0.24}, "threshold_shift_V": -0.398, "largest_force_left_eV_per_angstrom": 0.08, "dopants": {"Be": {"effective_coordination_number": 2.79, "oxygen_bond_angstrom": 1.565, "share_of_its_oxygens_on_Si": 0.33, "share_of_its_oxygens_on_Hf": 0.67}, "Ge": {"effective_coordination_number": 4.19, "oxygen_bond_angstrom": 1.777, "share_of_its_oxygens_on_Si": 0.33, "share_of_its_oxygens_on_Hf": 0.62}}, "Si_O_Si_bridges": 43, "oxygens_on_one_Si": 10, "O_O_bonds": 0}, "structure_from_the_learned_potentials": {"cell_angstrom": [10.5, 10.5, 29.0], "elements": "Si O O O O Si Si O O O Si O Si O O Si Si O Si Si O O O O O O O Si O O Si O O O O O O O Si O Si Si O O Si O Si O O O O Si O O O O Si O O O Si O O Si O O Si O O Si Si Si O Hf Hf O O O O O O O O Hf O Hf O O O O O Hf O Hf O Hf O O O O O Hf Hf O O Hf Hf O O O O O Hf Hf O O O O Hf Hf O O O O Hf Hf O O O O Hf Hf O O Hf Hf O Hf Hf O O O Hf O O O Be Ge Ge O O O Ge Ge Ge O O O Be O O O O O Ge O", "tags": "0000010110110111001010101011001011000011011001010110110111100001101001002212221211111122212121211221211122121112221111221221121112222221122122111111111111111111111111", "positions_angstrom": [[2.89, 8.423, 5.986], [7.888, 6.806, 6.334], [8.286, 2.009, 7.312], [9.665, 8.575, 5.838], [4.387, 8.602, 5.41], [9.356, 1.269, 12.981], [6.776, 9.222, 8.867], [3.522, 2.407, 10.842], [0.467, 4.923, 13.023], [8.072, 8.752, 8.003], [1.31, 10.307, 13.751], [10.419, 5.848, 10.672], [1.938, 3.24, 7.052], [6.924, 0.385, 9.429], [9.47, 4.575, 15.24], [9.148, 5.076, 10.013], [1.843, 8.073, 8.527], [3.144, 2.26, 6.573], [7.137, 5.576, 12.366], [1.388, 6.0, 6.527], [5.967, 2.389, 10.911], [4.971, 0.527, 5.82], [2.057, 9.455, 12.606], [1.742, 9.541, 5.628], [9.383, 3.486, 9.862], [8.966, 5.626, 8.522], [7.866, 5.265, 10.971], [0.131, 3.957, 14.272], [0.643, 9.047, 7.985], [0.4, 2.81, 6.748], [10.095, 2.088, 10.21], [2.182, 4.626, 6.29], [4.16, 8.392, 11.588], [10.021, 2.571, 13.682], [7.006, 9.18, 5.575], [5.868, 2.868, 6.265], [1.496, 6.551, 8.059], [10.315, 5.756, 6.23], [2.554, 8.278, 11.621], [6.36, 8.251, 10.057], [8.16, 8.385, 6.409], [4.701, 2.251, 11.967], [7.816, 1.133, 13.457], [10.125, 0.452, 6.358], [8.85, 5.644, 6.898], [1.041, 2.364, 10.841], [0.329, 9.528, 6.448], [2.049, 8.359, 10.084], [4.987, 1.571, 8.324], [9.274, 1.329, 11.359], [1.918, 6.913, 12.208], [9.874, 1.693, 7.33], [10.262, 10.469, 13.342], [5.012, 0.824, 12.737], [2.157, 7.042, 5.55], [5.922, 6.599, 12.061], [5.742, 8.116, 11.561], [2.254, 4.683, 10.979], [8.191, 6.246, 13.402], [5.635, 9.435, 7.74], [4.702, 1.822, 6.731], [6.578, 3.609, 8.626], [3.113, 8.473, 7.602], [1.129, 5.588, 11.717], [1.978, 1.245, 13.957], [1.97, 3.516, 8.637], [2.257, 3.241, 10.251], [10.328, 1.296, 8.814], [8.047, 4.34, 6.434], [6.194, 1.934, 9.358], [7.188, 3.207, 7.156], [5.518, 9.542, 6.127], [3.477, 2.079, 21.762], [10.476, 0.608, 23.155], [1.659, 7.31, 18.038], [6.972, 2.078, 21.767], [5.221, 4.566, 23.532], [5.227, 7.007, 23.583], [5.236, 8.923, 19.93], [5.228, 9.815, 23.528], [10.327, 6.377, 18.044], [7.291, 9.159, 17.667], [8.594, 0.744, 19.568], [3.485, 9.96, 19.46], [8.575, 5.975, 19.656], [10.436, 4.939, 19.472], [10.473, 4.606, 21.575], [10.471, 7.33, 21.77], [10.481, 9.857, 21.571], [0.029, 8.878, 17.703], [1.729, 9.812, 23.526], [4.92, 6.37, 16.79], [3.474, 4.607, 21.576], [3.656, 5.128, 19.537], [10.474, 2.081, 21.769], [6.804, 5.014, 19.518], [1.677, 8.738, 19.887], [3.474, 7.327, 21.772], [8.722, 4.566, 23.531], [1.414, 9.504, 15.263], [6.979, 7.326, 21.764], [3.133, 2.234, 15.214], [8.55, 7.39, 18.12], [1.734, 5.956, 19.596], [1.728, 1.754, 23.578], [3.477, 0.608, 23.153], [5.387, 2.619, 17.85], [8.72, 7.01, 23.59], [5.249, 5.989, 20.203], [3.837, 0.416, 15.651], [8.802, 3.444, 19.962], [3.48, 9.852, 21.572], [6.975, 5.86, 23.159], [8.723, 3.196, 22.057], [5.201, 3.368, 19.834], [6.616, 9.108, 12.491], [7.135, 3.591, 17.995], [0.059, 1.116, 18.02], [6.973, 0.61, 23.158], [8.724, 8.446, 22.055], [5.145, 2.823, 15.684], [1.722, 4.562, 23.531], [8.728, 9.819, 23.523], [4.339, 8.04, 15.73], [8.808, 2.322, 18.321], [1.724, 8.443, 22.055], [8.739, 8.726, 19.816], [1.918, 0.792, 19.527], [2.776, 9.24, 17.66], [5.222, 1.759, 23.585], [5.223, 3.198, 22.057], [5.227, 8.444, 22.056], [1.718, 7.005, 23.584], [6.975, 9.856, 21.574], [10.47, 5.858, 23.16], [6.841, 10.104, 19.433], [1.782, 3.438, 19.826], [1.725, 3.196, 22.055], [3.471, 5.858, 23.162], [0.028, 3.511, 18.002], [8.722, 1.759, 23.584], [6.976, 4.604, 21.576], [10.488, 10.056, 19.424], [5.093, 0.752, 18.864], [1.996, 6.374, 16.33], [6.48, 4.257, 13.075], [10.498, 9.572, 16.299], [3.248, 9.347, 15.983], [8.221, 5.831, 15.106], [8.581, 7.182, 16.081], [2.746, 2.358, 17.259], [6.513, 5.311, 15.479], [5.361, 4.189, 14.477], [7.595, 10.293, 16.317], [6.442, 0.061, 13.416], [4.221, 3.144, 13.313], [4.531, 4.522, 17.733], [7.225, 1.258, 17.278], [2.428, 5.239, 15.457], [4.005, 5.208, 15.112], [1.609, 3.857, 15.048], [6.389, 10.047, 15.089], [6.665, 6.477, 17.94], [3.702, 6.852, 18.303], [1.455, 2.262, 18.489], [9.242, 10.286, 15.844]]}, "structure_after_r2SCAN": {"cell_angstrom": [10.5, 10.5, 29.0], "elements": "Si O O O O Si Si O O O Si O Si O O Si Si O Si Si O O O O O O O Si O O Si O O O O O O O Si O Si Si O O Si O Si O O O O Si O O O O Si O O O Si O O Si O O Si O O Si Si Si O Hf Hf O O O O O O O O Hf O Hf O O O O O Hf O Hf O Hf O O O O O Hf Hf O O Hf Hf O O O O O Hf Hf O O O O Hf Hf O O O O Hf Hf O O O O Hf Hf O O Hf Hf O Hf Hf O O O Hf O O O Be Ge Ge O O O Ge Ge Ge O O O Be O O O O O Ge O", "tags": "0000010110110111001010101011001011000011011001010110110111100001101001002212221211111122212121211221211122121112221111221221121112222221122122111111111111111111111111", "positions_angstrom": [[2.89, 8.423, 5.986], [7.888, 6.806, 6.334], [8.286, 2.009, 7.312], [9.665, 8.575, 5.838], [4.387, 8.602, 5.41], [9.3, 1.231, 12.899], [6.776, 9.222, 8.867], [3.535, 2.332, 10.722], [0.414, 4.844, 12.925], [8.072, 8.752, 8.003], [1.27, 10.29, 13.587], [10.459, 5.886, 10.634], [1.938, 3.24, 7.052], [6.932, 0.369, 9.421], [9.466, 4.531, 15.152], [9.208, 5.081, 9.986], [1.843, 8.073, 8.527], [3.144, 2.26, 6.573], [7.146, 5.497, 12.255], [1.388, 6.0, 6.527], [5.993, 2.371, 10.871], [4.971, 0.527, 5.82], [2.084, 9.432, 12.506], [1.742, 9.541, 5.628], [9.498, 3.514, 9.808], [8.966, 5.626, 8.522], [7.884, 5.211, 10.874], [0.114, 3.89, 14.188], [0.643, 9.047, 7.985], [0.4, 2.81, 6.748], [10.118, 2.094, 10.197], [2.182, 4.626, 6.29], [4.174, 8.31, 11.559], [9.959, 2.501, 13.659], [7.006, 9.18, 5.575], [5.868, 2.868, 6.265], [1.496, 6.551, 8.059], [10.315, 5.756, 6.23], [2.576, 8.21, 11.594], [6.341, 8.186, 9.99], [8.16, 8.385, 6.409], [4.697, 2.161, 11.847], [7.765, 1.061, 13.376], [10.125, 0.452, 6.358], [8.85, 5.644, 6.898], [1.063, 2.31, 10.853], [0.329, 9.528, 6.448], [2.044, 8.313, 10.079], [4.987, 1.571, 8.324], [9.196, 1.386, 11.29], [1.942, 6.857, 12.212], [9.874, 1.693, 7.33], [10.232, 10.424, 13.143], [4.98, 0.711, 12.573], [2.157, 7.042, 5.55], [5.914, 6.502, 11.975], [5.749, 8.022, 11.491], [2.273, 4.63, 10.979], [8.213, 6.18, 13.258], [5.635, 9.435, 7.74], [4.702, 1.822, 6.731], [6.578, 3.609, 8.626], [3.113, 8.473, 7.602], [1.144, 5.553, 11.684], [1.913, 1.238, 13.776], [1.97, 3.516, 8.637], [2.259, 3.199, 10.23], [10.328, 1.296, 8.814], [8.047, 4.34, 6.434], [6.216, 1.923, 9.326], [7.188, 3.207, 7.156], [5.518, 9.542, 6.127], [3.522, 1.949, 21.473], [10.522, 0.478, 22.866], [1.669, 7.212, 17.775], [7.018, 1.948, 21.477], [5.267, 4.436, 23.243], [5.273, 6.877, 23.294], [5.284, 8.819, 19.648], [5.274, 9.685, 23.239], [10.348, 6.254, 17.766], [7.326, 9.057, 17.449], [8.646, 0.625, 19.279], [3.524, 9.834, 19.183], [8.611, 5.846, 19.398], [10.469, 4.81, 19.184], [10.519, 4.476, 21.286], [10.516, 7.2, 21.48], [10.527, 9.727, 21.282], [0.048, 8.764, 17.45], [1.775, 9.682, 23.237], [4.935, 6.308, 16.556], [3.519, 4.477, 21.287], [3.684, 5.046, 19.276], [10.52, 1.951, 21.48], [6.821, 4.926, 19.238], [1.721, 8.62, 19.606], [3.52, 7.197, 21.483], [8.768, 4.436, 23.241], [1.384, 9.461, 15.067], [7.024, 7.195, 21.474], [3.149, 2.163, 14.989], [8.588, 7.291, 17.902], [1.753, 5.842, 19.314], [1.774, 1.624, 23.289], [3.523, 0.478, 22.864], [5.426, 2.518, 17.608], [8.766, 6.88, 23.301], [5.278, 5.892, 19.954], [3.824, 0.324, 15.341], [8.879, 3.307, 19.674], [3.526, 9.722, 21.282], [7.02, 5.73, 22.87], [8.768, 3.066, 21.768], [5.233, 3.268, 19.569], [6.642, 9.018, 12.39], [7.175, 3.482, 17.747], [0.121, 0.989, 17.751], [7.019, 0.48, 22.868], [8.77, 8.316, 21.765], [5.198, 2.722, 15.482], [1.768, 4.432, 23.242], [8.774, 9.689, 23.234], [4.332, 7.953, 15.447], [8.852, 2.204, 18.037], [1.77, 8.313, 21.765], [8.805, 8.606, 19.562], [1.972, 0.68, 19.272], [2.786, 9.158, 17.38], [5.268, 1.629, 23.296], [5.269, 3.068, 21.768], [5.273, 8.314, 21.767], [1.764, 6.874, 23.295], [7.021, 9.726, 21.285], [10.515, 5.728, 22.871], [6.855, 10.031, 19.174], [1.817, 3.32, 19.554], [1.771, 3.066, 21.766], [3.517, 5.728, 22.873], [0.087, 3.383, 17.708], [8.768, 1.628, 23.295], [7.021, 4.473, 21.286], [10.534, 9.945, 19.157], [5.117, 0.646, 18.598], [2.028, 6.322, 16.056], [6.52, 4.156, 12.94], [10.505, 9.489, 16.073], [3.241, 9.258, 15.703], [8.233, 5.785, 14.957], [8.59, 7.185, 15.855], [2.821, 2.256, 17.027], [6.53, 5.25, 15.305], [5.401, 4.105, 14.323], [7.615, 10.182, 16.1], [6.405, -0.026, 13.285], [4.235, 3.061, 13.167], [4.582, 4.458, 17.491], [7.244, 1.155, 17.037], [2.46, 5.16, 15.226], [4.027, 5.118, 14.896], [1.617, 3.786, 14.897], [6.349, 9.932, 14.941], [6.691, 6.402, 17.705], [3.726, 6.789, 18.066], [1.502, 2.14, 18.223], [9.253, 10.21, 15.617]]}, "run_times": ["melt and quench of 2 cells with the learned potential PET-MAD, 64 runs (166 atoms): 2,776 to 7,722 s each on 4 vCPUs (AMD EPYC, Intel Xeon).", "r²SCAN relaxation, 128 runs (166 atoms): 108 to 814 s each on 16 vCPUs (AMD EPYC, Intel Xeon).", "HSE06 single point, 4 runs (166 atoms): 473 to 689 s each on 16 vCPUs (AMD EPYC)."]}